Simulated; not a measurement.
{"formula": "Li2MnSiO4", "space_group": "Pmn2_1", "property": "lattice thermal conductivity", "of": {"temperature_K": 600}, "method": {"name": "the phonons' Boltzmann equation with three-phonon, four-phonon and isotope scattering but none by spins, and wave-like tunnelling between branches, on forces from r²SCAN+U", "program": "The DFT code, phono3py 4.13 and FourPhonon 1.3, with our own scripts for the force constants", "known_error": "In our test of r²SCAN near 300 K on 44 crystals that are bonded in three dimensions, it lay typically 13% above single crystals' measured values and 50% above polycrystals', and one in ten was off by a factor of 2. None of those was a metal or a magnet, or held hydrogen."}, "notes": ["The conductivity is a mean over directions, for the perfect lattice as it is at 0 K, whether or not that survives to this temperature.", "The force constants were fitted to the forces in 46 randomly displaced supercells, with Born charges found by perturbation theory with PBEsol+U, on the crystal as relaxed in that, with a U of 3.9 eV on Mn.", "The strongest bonds set the cubic forces' share, which says little of a loosely held atom.", "The carriers' medians are weighted by the heat that each mode carries, and that of the free path needn't be the product of the other two. These medians follow whichever modes still carry the heat, so more scattering can raise them.", "Branches are counted from the lowest at each wavevector.", "The phonons' mesh has 441 wavevectors, and a listed mode's share of the heat is that of all its equivalent wavevectors together. The modes nearest Γ also stand for the longer waves that the mesh misses, so their shares, and those of the lowest frequencies, depend on the mesh.", "Tunnelling between branches is in the conductivity, and is left out of the shares of the heat and of the medians.", "An element's sites are numbered in the order in which the structure lists them.", "The heat capacity and the diffusivity too are the vibrations' alone.", "Wavevectors q are in the reciprocal axes of the conventional cell.", "The remaining notes are on the crystal's structure and ground state.", "In our tests on oxides of divalent Mn or Ni, the gap in r²SCAN with a U was mostly too narrow, by up to 1.8 eV.", "r²SCAN+U can choose the wrong magnetic order, or give one to a crystal that really has none."], "values": {"conductivity_W_per_m_K": 4.7, "conductivity_by_axis_W_per_m_K": {"a": 6.1, "b": 3.2, "c": 4.7}, "isotopically_pure_conductivity_W_per_m_K": 4.7, "conductivity_in_100_nm_grains_W_per_m_K": 3.6, "conductivity_by_axis_within_one_100_nm_grain_W_per_m_K": {"a": 4.8, "b": 2.5, "c": 3.5}, "frequency_below_which_heat_is_carried_in_100_nm_grains_cm-1": {"50%": 85, "90%": 233}, "percent_of_heat_by_the_lowest_three_branches_in_100_nm_grains": 68, "lattice_thermal_diffusivity_mm2_per_s": 1.3, "isochoric_heat_capacity_MJ_per_m3_K": 3.53, "heat_carriers": {"median_free_path_nm": 24, "median_speed_km_per_s": 3.3, "median_lifetime_ps": 6.4, "percent_of_heat_capacity_that_carries_half_the_heat": 0.64}, "frequency_below_which_heat_is_carried_cm-1": {"50%": 71, "90%": 204}, "percent_of_heat_by_frequency_cm-1": {"0 to 50": 27, "50 to 100": 44, "100 to 150": 11, "150 to 200": 8, "200 to 250": 4, "250 to 300": 2, "over 300": 5}, "percent_of_heat_by_branch": {"1": 29, "2": 27, "3": 20, "4": 2, "5": 6, "6": 4, "7 to 48": 12}, "modes_that_carry_the_most_heat": [{"branch": 3, "at": "q = (1/7, 0, 0)", "equivalent_wavevectors": 2, "frequency_cm-1": 59, "speed_km_per_s": 7.5, "lifetime_ps": 15, "percent_of_heat": 4.0}, {"branch": 1, "at": "q = (0, 0, 1/9)", "equivalent_wavevectors": 2, "frequency_cm-1": 25, "speed_km_per_s": 3.3, "lifetime_ps": 78, "percent_of_heat": 3.7}, {"branch": 3, "at": "q = (1/7, 0, 1/9)", "equivalent_wavevectors": 4, "frequency_cm-1": 78, "speed_km_per_s": 7.1, "lifetime_ps": 6.7, "percent_of_heat": 2.7}, {"branch": 1, "at": "q = (1/7, 0, 1/9)", "equivalent_wavevectors": 4, "frequency_cm-1": 40, "speed_km_per_s": 3.8, "lifetime_ps": 21, "percent_of_heat": 2.4}, {"branch": 2, "at": "q = (1/7, 0, 1/9)", "equivalent_wavevectors": 4, "frequency_cm-1": 43, "speed_km_per_s": 4.3, "lifetime_ps": 16, "percent_of_heat": 2.4}, {"branch": 1, "at": "q = (0, 1/7, 0)", "equivalent_wavevectors": 2, "frequency_cm-1": 31, "speed_km_per_s": 3.4, "lifetime_ps": 35, "percent_of_heat": 2.3}, {"branch": 2, "at": "q = (1/7, 1/7, 1/9)", "equivalent_wavevectors": 8, "frequency_cm-1": 52, "speed_km_per_s": 3.9, "lifetime_ps": 10, "percent_of_heat": 2.3}, {"branch": 3, "at": "q = (1/7, 1/7, 1/9)", "equivalent_wavevectors": 8, "frequency_cm-1": 93, "speed_km_per_s": 6.0, "lifetime_ps": 4.1, "percent_of_heat": 2.2}], "heat_capacity_weighted_anharmonic_linewidth_percent_of_frequency": 3.3, "cubic_forces_at_classical_thermal_displacements_percent_of_harmonic": 22, "four_phonon_percent_of_heat_carrying_phonons_scattering": 10, "tunnelling_percent_of_conductivity": 11}, "structure": {"cell": {"a": 6.312, "b": 5.343, "c": 4.968}, "sites": [["Li", "4b", 0.2492, 0.1691, 0], ["Mn", "2a", 0, 0.3297, 0.4971], ["Si", "2a", 0, 0.6793, 0.0071], ["O", "2a", 0, 0.3839, 0.913], ["O", "2a", 0, 0.6875, 0.3365], ["O", "4b", 0.2118, 0.8212, 0.8932]], "relaxed_in": "r²SCAN+U (U = 1.7 eV on Mn)", "starting_structure": "a measured one from the Crystallography Open Database"}, "ground_state": {"method": "r²SCAN+U", "program": "dft", "energy_above_hull_meV_per_atom": 0, "magnetic_order": "antiferromagnetic"}, "notes_on_the_results": {"notes": ["The forces are those of the antiferromagnetic state that was calculated, at 0 K. Its spins then have less symmetry than the crystal, so the fit averages the force constants over their domains, and misses the harmonic forces by 0.3%. Heat that the spins carry is left out, and so is their scattering of phonons. That scattering would lower the lattice's part, above all where the spins are disordered. In our test at 300 K, MnF₂, MnO and MnTe, and NiO and Fe₂O₃ with a U, came out at 0.7 to 1.4 times their measured conductivities, but Cr₂O₃ at 3.4 times.", "The conductivity would be 10% higher without four-phonon scattering, and unchanged in the relaxation-time approximation.", "Our own correction for the longest sound waves, which phono3py's mesh samples poorly, gives 14% of the conductivity.", "The grains' walls are taken to scatter every phonon. The conductivity in grains includes 0.52 W/(m K) of tunnelling, which was calculated again with the walls' scattering added to the modes' widths. The values by axis within one grain include tunnelling.", "Tunnelling isn't calculated again for the mean values without four-phonon scattering and with one isotope of each element, but is held at 0.52 W/(m K).", "By the fitted force constants, the lowest optical mode at Γ is 112 cm⁻¹, moving the atoms mostly along a, with 65% of its kinetic energy on Mn and 26% on O (26% on O3); and the lowest mode of the waves that double the cell, at q = (0, 1/2, 0), is 83 cm⁻¹, moving the atoms mostly along c, with 50% of its kinetic energy on Mn, 31% on O (11% on O1 and 11% on O3) and 15% on Si. A mode can be low because its atoms are heavy, so these shares needn't show which atom is held most loosely.", "A separate calculation of its harmonic spectrum, by frozen waves, found no imaginary mode at its own wavevectors."]}, "run_times": {"this_property": ["Drawing of randomly displaced supercells: 2 s on 4 vCPUs (AMD EPYC).", "r²SCAN+U single point, 50 runs (spin-polarised): from 11 s (96 atoms, 2 k-points) to 86 s (160 atoms, 9 k-points) on 16 vCPUs, summing to 22 min.", "PBEsol+U single point (32 atoms, 32 k-points, spin-polarised): 21 s on 4 vCPUs (AMD EPYC).", "PBEsol+U single point (32 atoms, 5×5×5 k-mesh, spin-polarised): 21 s on 16 vCPUs (AMD EPYC).", "PBEsol+U relaxation (32 atoms, 32 k-points, spin-polarised, 6 steps): 16 s on 16 vCPUs (AMD EPYC).", "PBEsol+U single point with band energies, 2 runs (32 atoms, 5×5×5 k-mesh, spin-polarised): 23 s (bands at 16 k-points) and 45 s (bands at 73 k-points) on 16 vCPUs (AMD EPYC).", "PBEsol+U DFPT permittivity and Born charges with their ground state (32 atoms, 32 k-points, further k-points of its own for the field's response, spin-polarised): 41 s on 16 vCPUs (AMD EPYC).", "phono3py and FourPhonon, phonon Boltzmann transport with three-phonon scattering and randomly sampled four-phonon processes, after a fit of force constants to given forces (16 atoms, 441 three-phonon q-points): 2.9 min on 16 vCPUs (AMD EPYC).", "Together these used 7.2 vCPU-hours."]}}